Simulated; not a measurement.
{"formula": "K2HfSeS2", "space_group": "Cmcm", "property": "spin–orbit splittings at the band edges", "method": {"name": "r²SCAN with spin–orbit coupling", "program": "dft", "known_error": "In our tests on 11 semiconductors with no atom heavier than tellurium, r²SCAN's split-off energies were typically 5% under the measured ones (in Carrier and Wei, arXiv:cond-mat/0403409), while its gaps are usually too narrow, and its spin splittings have had only one test against measurement (Sakano et al., arXiv:1205.3005)."}, "notes": ["The bands, and so the gap, were made self-consistent with spin–orbit coupling, with no atom moved.", "The crystal has an inversion, which with time reversal keeps every level twofold, so no band's spins are split.", "Coordinates of k are in the reciprocal axes of the conventional cell.", "The remaining notes are on the crystal's structure and ground state.", "The gap in r²SCAN+rVV10 is typically 20 to 30% too narrow, by our tests."], "structure": {"cell": {"a": 11.757, "b": 8.693, "c": 6.75}, "sites": [["K", "8g", 0.1633, 0.1729, 0.25], ["Hf", "4c", 0, 0.5825, 0.25], ["Se", "4c", 0, 0.8645, 0.25], ["S", "8e", 0.3552, 0, 0]], "relaxed_in": "r²SCAN+rVV10", "starting_structure": "a calculated one from the Open Quantum Materials Database"}, "values": {"r²SCAN_gap_without_the_coupling_eV": 1.87, "r²SCAN_gap_with_the_coupling_eV": 1.87, "valence_top_at": "zone-boundary point k = (1, 0, 0)", "conduction_bottom_at": "zone-boundary point k = (1, 0, 0)", "valence_spin_splitting_meV": 0, "valence_spin_splitting_coefficient_α_eV_Å": 0, "conduction_spin_splitting_meV": 0, "conduction_spin_splitting_coefficient_α_eV_Å": 0}, "ground_state": {"method": "r²SCAN+rVV10", "program": "dft", "energy_above_hull_meV_per_atom": 1, "magnetic_order": "none"}, "notes_on_the_results": {"notes": ["Without the coupling, neither edge is a threefold level that lies clear of the other bands, so no split-off energy is given.", "The remaining notes are on the crystal's structure and ground state.", "The crystal's relaxation began in space group C2/c with 12 atoms in the primitive cell, and ended within 0.03 Å of the higher symmetry of space group Cmcm."]}, "run_times": {"this_property": ["r²SCAN single point (12 atoms, 30 k-points): 9 s on 4 vCPUs (Intel Xeon).", "r²SCAN single point (12 atoms, 147 k-points): 9 s on 16 vCPUs (AMD EPYC).", "r²SCAN single point with band energies (12 atoms, 30 k-points, bands at 74 k-points): 12 s on 16 vCPUs (AMD EPYC).", "r²SCAN single point with band energies (12 atoms, 30 k-points, bands at 5 k-points): 16 s on 4 vCPUs (Intel Xeon).", "r²SCAN+SOC single point with band energies (12 atoms, 30 k-points, with a search for the band edges over many further k-points): 14 s on 16 vCPUs (AMD EPYC).", "Together these used 11 vCPU-minutes."]}}